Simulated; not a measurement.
{"formula": "ScHf2Pd9", "space_group": "P4/mmm", "property": "optical response and colour of a metal", "method": {"name": "r²SCAN", "program": "dft", "known_error": "In our tests on 21 metals, its reflectance near 633 nm missed the measured one by 4 percentage points in the median, but by 19 to 28 in copper, TiN and AuAl₂, and in an earlier test by 38 in VN."}, "notes": ["The spectrum is that of independent particles, without local fields or spin–orbit coupling. The free electrons' damping isn't calculated, but taken as 0.1 eV. The transitions between bands are smeared by 0.1 eV, and their lifetimes, which would smooth peaks and dips, are left out.", "A reflectance is a flat surface's at normal incidence, and the colour is that of its mirror reflection in daylight. They and ε are means over polarisations. The film is free-standing and has that mean ε, and the sunlight is AM1.5G. The sphere is far smaller than the wavelength, and a value for a range is a mean over photon energy.", "The lowest plasmon is taken as the first energy at which ε₁ rises through zero with an ε₂ under 2, or under 5 if that zero is sharp. The strongest peak of energy loss can lie far higher."], "structure": {"cell": {"a": 3.977, "c": 11.935}, "sites": [["Sc", "1a", 0, 0, 0], ["Hf", "2g", 0, 0, 0.3306], ["Pd", "1c", 0.5, 0.5, 0], ["Pd", "2e", 0, 0.5, 0.5], ["Pd", "2h", 0.5, 0.5, 0.3346], ["Pd", "4i", 0, 0.5, 0.1685]], "relaxed_in": "r²SCAN", "starting_structure": "a calculated one from the Alexandria database"}, "values": {"unscreened_plasma_energy_of_free_electrons_eV": 3.57, "least_unscreened_plasma_energy_over_polarisations_eV": 3.5, "polarisation_of_plasmon_and_onset": "none, as they are those of the mean ε", "lowest_plasmon_eV": 0.73, "interband_onset_eV": null, "width_of_clear_window_above_plasmon_eV": 0.0, "reflectance_percent": {"450 nm": 66, "550 nm": 61, "633 nm": 58, "650 nm": 57}, "permittivity_at_633_nm": {"ε1": 34, "ε2": 32}, "interband_ε2": {"0.5 eV": 7.4, "0.75 eV": 1.5, "1 eV": 1.3, "1.25 eV": 4.5, "1.5 eV": 12, "2 eV": 34, "3 eV": 23, "5 eV": 7.7}, "colour_CIELAB": {"L*": 82, "a*": -1, "b*": -5, "C*": 5}, "sunlight_absorbed_by_an_opaque_piece_percent": 47, "daylight_through_a_10_nm_film_percent": 9, "width_of_hyperbolic_range_eV": 0.0, "absorption_of_a_small_sphere_in_water_um2_per_um3": {"400 to 700 nm": 6.3, "700 to 1350 nm": 1.1}, "mean_interband_ε2_from_800_to_2500_nm": 4.4}, "ground_state": {"method": "r²SCAN", "program": "dft", "energy_above_hull_meV_per_atom": 0, "magnetic_order": "none"}, "notes_on_the_results": {"notes": ["The free electrons' plasma energy is 3.57 eV (3.6 across c and 3.5 along c). With the transitions between bands, the lowest plasmon lies at 0.73 eV, where the mean ε₁ rises through zero and ε₂, with the free electrons' part, is 4.9. With such a loss a zero counts only if its width is under a fifth of its energy, and this one's width is 0.12 eV, which depends on the assumed damping. By axis, the lowest plasmons are: none under 8 eV (a zero at 0.73 eV is too damped) across c and 0.73 eV along c.", "Up to 8 eV, the mean ε₂ of the transitions between bands has local peaks of 46 at 2.4 eV and 19 at 4.0 eV. It is already over 1 at 0.3 eV, the lowest energy that is looked at, so no onset is given. It is over 1 at the plasmon, so no clear window, in which it would stay under 1, opens there.", "Between 0.5 and 5 eV, a small sphere of it in water absorbs with its most prominent peak at 0.70 eV, where its cross-section for each volume is 13 μm² per μm³ and ε is −2.9 + 5.3i for the polarisation that absorbs most. By 5 eV that cross-section has risen further, to 65. The sphere's plasmon needs ε₁ near −3.5 and a small ε₂."]}, "run_times": {"this_property": ["r²SCAN single point with independent-particle optics (12 atoms, 324 k-points, 162-point k-mesh for the optics, 231 bands, k·p interpolation between the k-points): 3.0 min on 4 vCPUs (AMD EPYC)."]}}